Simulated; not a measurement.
{"formula": "MgPt", "space_group": "P4/mmm", "property": "Bader charges", "method": {"name": "r²SCAN, with Bader's analysis of the density", "program": "our DFT code", "known_error": "In our tests on over 100 crystals, our DFT code's and VASP's mean charges of an element differed by 0.01 e in the median, and by about 0.3 e at most, in perchlorates, where our DFT code's match a calculation with all the electrons."}, "notes": ["A Bader charge is not an oxidation state: in a salt it's usually smaller, and in an alloy it also counts how the atoms share the space.", "Our own script averages the atoms' charges, and gives any maximum of the density on a bond between two like atoms of a non-metal or metalloid to those atoms.", "Electrons between the atoms, as in an electride, count as an atom's unless the density has a maximum there.", "The values leave out spin–orbit coupling."], "values": {"mean_charges_e": {"Mg": 1.62, "Pt": -1.62}, "mean_basin_volumes_Å3": {"Mg": 5.1, "Pt": 25.8}}, "structure": {"cell": {"a": 2.975, "c": 3.492}, "sites": [["Mg", "1a", 0, 0, 0], ["Pt", "1d", 0.5, 0.5, 0.5]], "relaxed_in": "r²SCAN", "starting_structure": "a calculated one from the Open Quantum Materials Database"}, "ground_state": {"method": "r²SCAN", "program": "our DFT code", "energy_above_hull_meV_per_atom": 0, "magnetic_order": "none"}, "run_times": {"this_property": ["Our DFT code, r²SCAN single point with Bader charges (2 atoms, 6,292 k-points): 11 s on 4 vCPUs (AMD EPYC)."]}}